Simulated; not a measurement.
{"formula": "Ru4IrGa5", "space_group": "P4/mmm", "property": "optical response and colour of a metal", "method": {"name": "r²SCAN", "program": "dft", "known_error": "In our tests on 21 metals, its reflectance near 633 nm missed the measured one by 4 percentage points in the median, but by 19 to 28 in copper, TiN and AuAl₂, and in an earlier test by 38 in VN."}, "notes": ["The spectrum is that of independent particles, without local fields or spin–orbit coupling. The free electrons' damping isn't calculated, but taken as 0.1 eV. The transitions between bands are smeared by 0.1 eV, and their lifetimes, which would smooth peaks and dips, are left out.", "A reflectance is a flat surface's at normal incidence, and the colour is that of its mirror reflection in daylight. They and ε are means over polarisations. The film is free-standing and has that mean ε, and the sunlight is AM1.5G. The sphere is far smaller than the wavelength, and a value for a range is a mean over photon energy. The dip is the lowest clear local minimum from 390 to 750 nm, and its place is only rough.", "These are the figures of the magnetic order that is given, and can change much with that order. The plasma energy and colour can be far off if the moments are false.", "The lowest plasmon is taken as the first energy at which ε₁ rises through zero with an ε₂ under 2, or under 5 if that zero is sharp. The strongest peak of energy loss can lie far higher. Over 8 eV ε₁ often grazes zero, so the plasmon can be many eV wide, and another zero could have counted. Its energy hasn't been tested against measurement."], "caution": "The crystal's structure or ground state is in some doubt; see the notes after the results.", "values": {"unscreened_plasma_energy_of_free_electrons_eV": 6.63, "least_unscreened_plasma_energy_over_polarisations_eV": 5.87, "polarisation_of_plasmon_and_onset": "across c", "lowest_plasmon_eV": 19.72, "interband_onset_eV": null, "reflectance_percent": {"450 nm": 43, "550 nm": 36, "633 nm": 31, "650 nm": 32}, "permittivity_at_633_nm": {"ε1": 1.8, "ε2": 6.6}, "dip_in_reflectance": {"wavelength_nm": 620, "reflectance_percent": 30}, "interband_ε2": {"0.5 eV": 36, "0.75 eV": 12, "1 eV": 6.3, "1.25 eV": 5.0, "1.5 eV": 4.5, "2 eV": 6.3, "3 eV": 12, "5 eV": 6.1}, "colour_CIELAB": {"L*": 66, "a*": -3, "b*": -9, "C*": 10}, "sunlight_absorbed_by_an_opaque_piece_percent": 39, "daylight_through_a_10_nm_film_percent": 42, "width_of_hyperbolic_range_eV": 0.0, "absorption_of_a_small_sphere_in_water_um2_per_um3": {"400 to 700 nm": 18, "700 to 1350 nm": 10}, "mean_interband_ε2_from_800_to_2500_nm": 9.8}, "structure": {"cell": {"a": 3, "c": 15.034}, "sites": [["Ru", "2g", 0, 0, 0.2006], ["Ru", "2g", 0, 0, 0.4003], ["Ir", "1a", 0, 0, 0], ["Ga", "1d", 0.5, 0.5, 0.5], ["Ga", "2h", 0.5, 0.5, 0.1038], ["Ga", "2h", 0.5, 0.5, 0.3011]], "relaxed_in": "r²SCAN", "starting_structure": "a calculated one from the Alexandria database"}, "ground_state": {"method": "r²SCAN", "program": "dft", "energy_above_hull_meV_per_atom": 14, "magnetic_order": "ferromagnetic", "kind_of_order_is_decided_in_this_method": false}, "notes_on_the_results": {"notes": ["The free electrons' plasma energy is 6.63 eV (7.0 across c and 5.9 along c). The plasmon is given for light polarised across c, where the crystal conducts best. That polarisation's ε₁ first rises through zero at 1.88 eV, but with an ε₂ of 6.8 that is too damped to count as a plasmon. The lowest zero that is sharp, or has little loss, is the plasmon at 19.72 eV. By axis, the lowest plasmons are: none under 8 eV (a zero at 1.88 eV is too damped) across c and 1.86 eV along c.", "Up to 8 eV, the mean ε₂ of the transitions between bands has a local peak of 14 at 2.7 eV. For light polarised across c, the ε₂ of the transitions between bands is already over 1 at 0.3 eV, the lowest energy that is looked at, so no onset is given. A clear window, in which it stays under 1 just above the plasmon, is looked for only where the plasmon lies under 5 eV.", "At 633 nm, depending on the polarisation, it reflects 33% across c and 26% along c, a contrast of 7 points.", "Between 0.5 and 5 eV, a small sphere of it in water absorbs with its most prominent peak at 4.97 eV, where its cross-section for each volume is 64 μm² per μm³ and ε is 0.06 + 6.1i. The sphere's plasmon needs ε₁ near −3.5 and a small ε₂.", "The remaining notes are on the crystal's structure and ground state.", "The magnetic order is undecided, since the lowest states are too close to rank with confidence. DFT often gives a metal weak moments that the real one lacks, so this one's may not be real.", "Spin–orbit coupling takes the ground state's largest spin moment from 0.18 to 0.09 μB."]}, "run_times": {"this_property": ["r²SCAN single point with independent-particle optics (10 atoms, 676 k-points, 338-point k-mesh for the optics, 143 bands, k·p interpolation between the k-points, spin-polarised): 77 s on 16 vCPUs (AMD EPYC)."]}}